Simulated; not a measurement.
{"material": "amorphous SiO₂/largely crystalline HfO₂ with an oxide layer of 75% Mg and 25% La", "family": "dipole layers between amorphous silica and largely crystalline hafnia", "design": {"dopant": "La", "codopant": "Mg", "share": 75}, "added_cations_1e14_per_cm2": {"La": 1.81, "Mg": 5.44}, "method": "Learned potentials made this structure. NEP89 quenched the two films, and PET-MAD relaxed them, and then, with every mass set to 25 u, melted the middle of the stack at 5000 K, held it at 3200 K for 4.5 ps, cooled it to 1400 K in 9 ps and then to 100 K, and relaxed it. r²SCAN at 500 eV (PAW, Γ point, dipole correction) then relaxed it for up to 12 steps, towards 0.12 eV/Å. Atoms tagged 0 stayed where the potentials put them, and those tagged 2 moved as one body. The undoped stacks' and crystalline oxides' values were calculated beforehand in the DFT code, with the same PAW files. A threshold shift is the vacuum step of a blank, which is the same stack with a layer of HfO₂, less this stack's.", "check_against_measurements": "This method missed its check: for six elements, differences between mean shifts were 0.32 V off, where 0.25 was allowed and predicting no change gives 0.44. That supports a large change's direction, and not its size. The other quantities are unchecked.", "limits": "There is no silicon channel, gate metal or fixed charge, and the layer was put at the interface by hand. The potentials have no explicit long-range electrostatics. PET-MAD's energies favour large dipoles more than r²SCAN's do, so it probably exaggerates differences between layers. The slab's free faces can set its gap. The melt's height is fixed by an assumed volume for each oxide, which the added thickness mostly repeats.", "note": "This is one small glass. Its step scatters from glass to glass by 0.6 to 1.2 V, depending on the layer, so only the mean of many is a prediction. A state's shares are as the DFT code divides it among the atoms, and another division would give other shares.", "zero_of_the_shifts": "The blank only adds HfO₂ to HfO₂, which should shift nothing, yet its vacuum step lies 0.26 ± 0.05 V from that of the stack with no layer, for an unknown cause. So the zero of these shifts is unsure by about that much, and those from the blank were mostly more negative than the measured ones.", "threshold_shift_of_all_cells_V": {"mean": -0.414, "standard_error": 0.083, "cells": 127, "mean_from_the_stack_with_no_layer": -0.152}, "r2SCAN": {"vacuum_step_hafnia_less_silica_eV": -2.052, "slab_gap_eV": 3.118, "highest_filled_state_shares": {"O": 0.94, "Si": 0.04, "Hf": 0.0, "Mg": 0.02, "La": 0.01}, "lowest_empty_state_shares": {"O": 0.41, "Si": 0.0, "Hf": 0.59, "Mg": 0.0, "La": 0.0}, "threshold_shift_V": 0.23, "largest_force_left_eV_per_angstrom": 0.066, "dopants": {"La": {"effective_coordination_number": 5.39, "oxygen_bond_angstrom": 2.45, "share_of_its_oxygens_on_Si": 0.64, "share_of_its_oxygens_on_Hf": 0.36}, "Mg": {"effective_coordination_number": 4.02, "oxygen_bond_angstrom": 2.0, "share_of_its_oxygens_on_Si": 0.64, "share_of_its_oxygens_on_Hf": 0.5}}, "Si_O_Si_bridges": 39, "oxygens_on_one_Si": 18, "O_O_bonds": 0}, "structure_from_the_learned_potentials": {"cell_angstrom": [10.5, 10.5, 28.0], "elements": "O O Si O O O O O O Si Si Si Si O O Si O Si O O O Si Si O O Si O O Si O O O O Si O Si Si O O Si O O O O O O O O Si O O O Si O O O O Si Si Si Si O Si Si O O O O O Si O O Hf O O Hf O Hf Hf O O O Hf Hf O O Hf O Hf O Hf O O O Hf O Hf O O O O O Hf O O O O O O O O O O O O O O O O Hf O O Hf Hf O O O Hf O O Hf Hf O O O Hf O O Hf Hf O Hf Hf Hf O Mg O La O La Mg O O O Mg Mg O O Mg O Mg", "tags": "11001001010010001110111011101010100111100110100101100101011000010011101021212121212121112222221211111221222211121111211111121122221122221221212211111111111111111", "positions_angstrom": [[10.33, 3.158, 15.562], [4.288, 8.394, 9.785], [0.344, 5.976, 6.043], [9.718, 9.804, 5.231], [3.103, 4.816, 9.304], [4.152, 6.838, 7.729], [7.251, 0.693, 5.115], [10.217, 4.236, 13.036], [0.529, 8.757, 7.35], [7.076, 10.414, 11.17], [0.458, 9.596, 8.722], [3.5, 6.407, 6.302], [2.756, 8.336, 10.588], [6.832, 5.11, 6.593], [0.654, 3.058, 7.774], [5.507, 4.121, 6.461], [6.952, 10.382, 9.583], [9.949, 9.582, 11.46], [7.878, 5.692, 8.911], [6.113, 8.684, 7.735], [0.535, 5.255, 10.521], [4.598, 4.145, 9.386], [7.212, 5.56, 10.367], [4.323, 5.068, 5.846], [0.259, 0.276, 12.149], [3.06, 2.647, 11.136], [8.138, 6.832, 16.676], [5.189, 3.599, 7.969], [0.625, 2.081, 9.106], [5.562, 2.706, 5.589], [8.099, 4.614, 11.294], [8.28, 10.356, 7.319], [7.096, 1.421, 11.76], [6.818, 10.139, 8.002], [4.544, 0.043, 5.199], [2.123, 5.249, 10.585], [7.55, 5.484, 15.928], [5.861, 9.536, 11.838], [9.799, 9.397, 9.834], [5.759, 1.071, 5.752], [3.595, 9.379, 7.35], [2.957, 9.125, 11.961], [4.482, 2.841, 10.346], [9.48, 6.137, 6.972], [2.674, 6.761, 10.958], [8.721, 3.647, 7.323], [3.735, 7.748, 5.34], [1.754, 8.986, 9.546], [0.486, 8.895, 5.716], [9.863, 2.294, 10.009], [7.257, 7.011, 11.083], [1.92, 6.02, 6.52], [4.563, 8.34, 8.154], [8.495, 2.404, 13.912], [1.916, 9.595, 5.271], [5.602, 5.238, 10.125], [0.292, 7.362, 5.146], [5.145, 6.99, 14.737], [7.102, 1.813, 13.355], [8.717, 0.44, 5.847], [3.476, 9.358, 5.721], [0.119, 4.393, 5.564], [10.071, 3.192, 6.558], [9.462, 3.662, 14.315], [9.642, 1.796, 5.846], [0.574, 0.648, 8.346], [6.014, 5.779, 15.483], [3.389, 1.668, 12.401], [9.853, 6.125, 19.232], [8.234, 5.179, 7.46], [8.332, 9.616, 11.853], [5.866, 0.78, 7.349], [6.41, 6.011, 21.358], [8.534, 7.933, 14.225], [4.662, 7.124, 21.067], [8.078, 3.295, 18.666], [6.409, 4.638, 22.83], [4.624, 4.956, 18.74], [1.163, 3.347, 22.458], [4.405, 6.919, 17.835], [2.912, 4.638, 22.829], [7.596, 9.884, 16.626], [8.162, 8.597, 22.454], [4.701, 1.751, 18.284], [1.164, 9.852, 20.871], [2.412, 8.682, 18.181], [8.069, 10.322, 18.598], [9.963, 0.443, 19.265], [2.91, 6.011, 21.355], [2.911, 9.888, 22.83], [9.912, 0.764, 21.354], [9.911, 4.64, 22.831], [2.912, 2.197, 22.885], [6.412, 7.447, 22.883], [1.348, 10.438, 18.574], [1.163, 4.602, 20.874], [5.754, 10.306, 15.799], [9.297, 8.66, 18.11], [5.903, 2.844, 13.642], [10.028, 10.323, 15.24], [2.803, 5.709, 19.338], [8.16, 4.602, 20.875], [8.162, 3.347, 22.458], [6.804, 0.375, 14.111], [9.912, 2.199, 22.882], [2.911, 7.447, 22.88], [4.662, 1.876, 21.067], [9.912, 7.45, 22.882], [0.118, 8.273, 12.177], [1.223, 1.193, 17.093], [10.12, 3.449, 18.663], [8.16, 9.852, 20.87], [8.487, 4.994, 14.692], [6.679, 8.563, 18.931], [6.492, 5.901, 19.262], [3.013, 0.802, 19.249], [8.161, 7.127, 21.066], [1.513, 5.348, 17.001], [2.867, 3.347, 14.991], [4.182, 2.198, 14.404], [5.787, 8.426, 15.201], [0.794, 7.998, 15.807], [8.08, 7.103, 18.681], [6.411, 0.761, 21.357], [6.37, 0.782, 19.279], [5.954, 3.303, 18.79], [9.911, 9.89, 22.824], [1.163, 8.597, 22.454], [4.661, 9.849, 20.873], [1.163, 1.879, 21.067], [9.264, 8.641, 15.918], [0.877, 4.908, 18.833], [4.662, 4.6, 20.872], [6.412, 2.197, 22.883], [6.412, 9.888, 22.829], [4.662, 8.595, 22.456], [7.736, 4.423, 17.124], [8.161, 1.878, 21.066], [2.911, 0.762, 21.358], [2.364, 7.146, 16.732], [1.161, 7.127, 21.065], [4.635, 8.625, 18.854], [9.91, 6.012, 21.358], [4.662, 3.346, 22.456], [2.597, 4.115, 11.697], [4.255, 10.397, 12.493], [3.58, 6.992, 15.184], [1.336, 9.759, 13.827], [4.742, 10.069, 17.571], [9.28, 6.41, 12.537], [9.848, 1.44, 16.327], [3.484, 3.405, 18.056], [3.999, 0.124, 14.462], [2.003, 2.12, 10.021], [5.389, 7.508, 11.325], [6.961, 8.768, 13.43], [8.322, 1.664, 17.644], [5.12, 1.76, 16.293], [1.659, 3.192, 16.401], [5.474, 7.071, 13.178], [9.852, 3.754, 11.14]]}, "structure_after_r2SCAN": {"cell_angstrom": [10.5, 10.5, 28.0], "elements": "O O Si O O O O O O Si Si Si Si O O Si O Si O O O Si Si O O Si O O Si O O O O Si O Si Si O O Si O O O O O O O O Si O O O Si O O O O Si Si Si Si O Si Si O O O O O Si O O Hf O O Hf O Hf Hf O O O Hf Hf O O Hf O Hf O Hf O O O Hf O Hf O O O O O Hf O O O O O O O O O O O O O O O O Hf O O Hf Hf O O O Hf O O Hf Hf O O O Hf O O Hf Hf O Hf Hf Hf O Mg O La O La Mg O O O Mg Mg O O Mg O Mg", "tags": "11001001010010001110111011101010100111100110100101100101011000010011101021212121212121112222221211111221222211121111211111121122221122221221212211111111111111111", "positions_angstrom": [[10.031, 3.203, 15.592], [4.251, 8.393, 9.78], [0.344, 5.976, 6.043], [9.718, 9.804, 5.231], [3.063, 4.811, 9.278], [4.152, 6.838, 7.729], [7.251, 0.693, 5.115], [10.018, 4.224, 13.073], [0.529, 8.757, 7.35], [6.966, 10.424, 11.167], [0.458, 9.596, 8.722], [3.5, 6.407, 6.302], [2.718, 8.325, 10.578], [6.832, 5.11, 6.593], [0.654, 3.058, 7.774], [5.507, 4.121, 6.461], [6.911, 10.4, 9.579], [9.85, 9.6, 11.443], [7.864, 5.708, 8.905], [6.113, 8.684, 7.735], [0.496, 5.234, 10.518], [4.564, 4.16, 9.36], [7.169, 5.555, 10.341], [4.323, 5.068, 5.846], [0.181, 0.279, 12.14], [3.034, 2.661, 11.094], [7.763, 6.816, 16.594], [5.189, 3.599, 7.969], [0.6, 2.082, 9.097], [5.562, 2.706, 5.589], [8.028, 4.589, 11.266], [8.28, 10.356, 7.319], [6.916, 1.432, 11.76], [6.818, 10.139, 8.002], [4.544, 0.043, 5.199], [2.082, 5.242, 10.564], [7.184, 5.468, 15.847], [5.752, 9.514, 11.797], [9.776, 9.398, 9.819], [5.759, 1.071, 5.752], [3.595, 9.379, 7.35], [2.846, 9.108, 11.96], [4.463, 2.869, 10.333], [9.48, 6.137, 6.972], [2.643, 6.749, 10.93], [8.721, 3.647, 7.323], [3.735, 7.748, 5.34], [1.737, 8.976, 9.531], [0.486, 8.895, 5.716], [9.839, 2.291, 10.002], [7.196, 6.995, 11.098], [1.92, 6.02, 6.52], [4.563, 8.34, 8.154], [8.257, 2.373, 13.946], [1.916, 9.595, 5.271], [5.55, 5.284, 10.091], [0.292, 7.362, 5.146], [4.795, 6.977, 14.637], [6.849, 1.845, 13.342], [8.717, 0.44, 5.847], [3.476, 9.358, 5.721], [0.119, 4.393, 5.564], [10.071, 3.192, 6.558], [9.189, 3.672, 14.315], [9.642, 1.796, 5.846], [0.574, 0.648, 8.346], [5.653, 5.767, 15.396], [3.332, 1.666, 12.344], [9.431, 6.144, 19.141], [8.234, 5.179, 7.46], [8.244, 9.668, 11.833], [5.866, 0.78, 7.349], [5.964, 6.03, 21.262], [8.246, 7.907, 14.18], [4.215, 7.144, 20.971], [7.616, 3.253, 18.58], [5.962, 4.657, 22.734], [4.189, 4.948, 18.644], [0.716, 3.367, 22.362], [3.994, 6.915, 17.748], [2.465, 4.658, 22.733], [7.239, 9.842, 16.538], [7.715, 8.617, 22.358], [4.275, 1.734, 18.198], [0.717, 9.872, 20.776], [2.026, 8.673, 18.096], [7.659, 10.317, 18.495], [9.536, 0.455, 19.173], [2.463, 6.03, 21.26], [2.464, 9.907, 22.734], [9.465, 0.784, 21.258], [9.464, 4.66, 22.735], [2.465, 2.217, 22.789], [5.965, 7.467, 22.787], [0.92, 10.415, 18.485], [0.716, 4.621, 20.778], [5.395, 10.287, 15.747], [8.906, 8.648, 18.062], [5.688, 2.915, 13.637], [9.73, 10.303, 15.228], [2.361, 5.707, 19.241], [7.713, 4.622, 20.779], [7.715, 3.366, 22.362], [6.45, 0.415, 14.078], [9.465, 2.218, 22.786], [2.464, 7.466, 22.785], [4.215, 1.895, 20.972], [9.465, 7.47, 22.786], [-0.027, 8.288, 12.203], [0.864, 1.198, 17.045], [9.636, 3.453, 18.684], [7.713, 9.871, 20.774], [8.174, 4.979, 14.65], [6.256, 8.573, 18.842], [6.043, 5.918, 19.174], [2.579, 0.793, 19.168], [7.714, 7.146, 20.971], [1.126, 5.327, 16.921], [2.573, 3.303, 14.897], [3.944, 2.217, 14.338], [5.428, 8.417, 15.109], [0.461, 7.965, 15.74], [7.651, 7.102, 18.579], [5.964, 0.781, 21.262], [5.963, 0.809, 19.183], [5.497, 3.307, 18.738], [9.464, 9.91, 22.728], [0.716, 8.617, 22.358], [4.214, 9.868, 20.777], [0.716, 1.898, 20.971], [8.962, 8.63, 15.862], [0.415, 4.893, 18.733], [4.216, 4.619, 20.776], [5.965, 2.217, 22.788], [5.965, 9.908, 22.733], [4.215, 8.614, 22.36], [7.303, 4.408, 17.053], [7.714, 1.898, 20.97], [2.464, 0.781, 21.262], [2.016, 7.101, 16.663], [0.714, 7.147, 20.97], [4.212, 8.623, 18.781], [9.464, 6.032, 21.262], [4.216, 3.366, 22.36], [2.569, 4.117, 11.678], [4.137, 10.378, 12.472], [3.226, 6.977, 15.092], [1.179, 9.751, 13.842], [4.339, 10.06, 17.493], [9.15, 6.419, 12.549], [9.49, 1.457, 16.241], [3.053, 3.392, 17.93], [3.677, 0.129, 14.43], [1.984, 2.123, 9.992], [5.296, 7.396, 11.242], [6.694, 8.739, 13.408], [7.911, 1.653, 17.53], [4.793, 1.757, 16.25], [1.4, 3.191, 16.345], [5.173, 7.037, 13.093], [9.797, 3.749, 11.137]]}, "run_times": ["melt and quench of 2 cells with the learned potential PET-MAD, 64 runs (161 atoms): 1,964 to 5,217 s each on 4 vCPUs (AMD EPYC, Intel Xeon).", "r²SCAN relaxation, 127 runs (161 atoms): 102 to 968 s each on 16 vCPUs (AMD EPYC, Intel Xeon).", "HSE06 single point, 4 runs (161 atoms): 380 to 702 s each on 16 vCPUs (AMD EPYC, Intel Xeon)."]}